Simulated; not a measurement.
{"formula": "Ba2ScMoO6", "space_group": "I4/mmm", "property": "relaxed structure and formation energy", "method": {"name": "r²SCAN+U (U = 2.7 eV on Mo)", "program": "dft", "known_error": "On oxides and halides with a U in our tests, it missed measured formation enthalpies by 0.03 eV per atom and volumes by 1% on average. Its competing phases and elements may have used any of our builds. Put on one zero, their energies agreed within 0.13 meV per atom in nine of ten, but about one magnetic run in fifty ended in another state."}, "notes": ["A learned potential took the relaxation's first steps, and DFT finished it. No distortion of lower symmetry was looked for, except any that an order of spins or orbitals brings, so the crystal may be unstable against one.", "The hull is built from a list of measured and predicted phases of these elements, in the same method. Most of those were relaxed by a learned potential and then loosely by DFT, which in a few left the potential's cell as it was.", "The energies of the metals with a U, and of O₂, F₂ and Cl₂, each have a shift that is fitted to measured formation enthalpies.", "A label such as O1 counts that element's sites, in the structure's order.", "The formation energy is relative to bcc Ba, hcp Sc (ferromagnetic in r²SCAN, unlike the real metal; the moments lower that metal by about 40 meV per Sc atom), Mo's fitted energy and O₂'s fitted energy.", "Our list of phases has no other structure of this formula, so none was compared.", "Its gap is called direct or indirect in the zone of the magnetic cell, which is twice as large as the crystal's primitive cell and folds its bands.", "The gap in r²SCAN+U may be too narrow, but a U on Mo or W can also open a gap in a crystal that is really a metal.", "r²SCAN+U can choose the wrong magnetic order, or give one to a crystal that really has none.", "A U can give moments to a compound with one d electron that really has none, as it does the metal SrVO₃, and VO₂, whose ions really pair."], "caution": "Some of these results are doubtful; see the notes after them.", "values": {"formation_energy_eV_per_atom": -3.116, "energy_above_hull_meV_per_atom": 0, "band_gap_eV": 0.71, "gap_is_direct": true, "least_direct_gap_eV": 0.71, "density_g_per_cm3": 6.17, "volume_Å3_per_atom": 13.78, "magnetic_order": "antiferromagnetic", "kind_of_order_is_decided_in_this_method": true, "net_moment_μB_per_formula_unit": 0.0, "dimensions_of_bonding": 3, "is_polar": false, "nearest_neighbours_Å": {"Mo–O": 1.91, "Sc–O": 2.1, "Ba–O": 2.89}, "neighbours": {"Ba": "12 O (8 at 2.89 and 4 at 2.92 Å) [BaO₁₂ cuboctahedron]", "Sc": "6 O (4 at 2.10 and 2 at 2.14 Å) [ScO₆ octahedron]", "Mo": "6 O (2 at 1.91 and 4 at 2.02 Å) [MoO₆ octahedron]", "O1": "1 Mo at 1.91 Å, 1 Sc at 2.14 Å (Mo–O–Sc 180°) and 4 Ba at 2.92 Å", "O2": "1 Mo at 2.02 Å, 1 Sc at 2.10 Å (Mo–O–Sc 180°) and 4 Ba at 2.89 Å"}, "shortest_distances_of_other_pairs_Å": {"Ba–Sc": 3.55, "Ba–Mo": 3.55}, "lowest_mixture_of_other_formulas": [{"formula": "Ba3Sc2MoO9", "space_group": "P-3m1", "share_of_atoms": 0.5, "formation_energy_eV_per_atom": -3.258, "structure_is_by_analogy": true}, {"formula": "Ba3ScMo2O9", "space_group": "Cm", "share_of_atoms": 0.5, "formation_energy_eV_per_atom": -2.961, "structure_is_by_analogy": true}], "energy_above_that_mixture_meV_per_atom": -6}, "structure": {"cell": {"a": 5.835, "c": 8.094}, "sites": [["Ba", "4d", 0, 0.5, 0.25], ["Sc", "2a", 0, 0, 0], ["Mo", "2b", 0, 0, 0.5], ["O", "4e", 0, 0, 0.264], ["O", "8h", 0.2548, 0.2548, 0]], "relaxed_in": "r²SCAN+U (U = 2.7 eV on Mo)", "before_relaxation": {"source": "a calculated one from the Alexandria database", "space_group": "I4/mmm", "cell": {"a": 5.907, "c": 8.202}, "sites": [["Ba", "4d", 0, 0.5, 0.25], ["Sc", "2a", 0, 0, 0], ["Mo", "2b", 0, 0, 0.5], ["O", "4e", 0, 0, 0.2625], ["O", "8h", 0.254, 0.254, 0]]}}, "notes_on_the_results": {"notes": ["Through its 12 O, Ba shares faces with 6 Ba, 4 Sc and 4 Mo, and corners with 12 Ba. Through its 6 O, Sc shares faces with 8 Ba, and corners with 6 Mo. Through its 6 O, Mo shares faces with 8 Ba, and corners with 6 Sc.", "The relaxed crystal is itself among the listed phases, one from Alexandria.", "Occupations of the d shells' natural orbitals, out of 1 for each spin, with U = 2.7 eV on Mo: Mo, majority 0.97, 0.40, 0.37, 0.34 × 2 and minority 0.38, 0.37, 0.30 × 2, 0.25.", "The electrons with a U may settle in several states, and this is the lowest that a search found in this cell."]}, "run_times": {"relaxation_and_ground_state": ["The learned potential PET-MAD, first guess at the structure, which DFT may not use (10 atoms): 22 s on 4 vCPUs (AMD EPYC).", "r²SCAN+U single point, 10 runs: from 3 s (10 atoms, 5×5×5 k-mesh, light settings) to 30 s (10 atoms, 8×8×8 k-mesh, spin-polarised) on 4 vCPUs, summing to 2.9 min.", "r²SCAN+U single point (20 atoms, 64 k-points, spin-polarised, light settings): 7 s on 16 vCPUs (AMD EPYC).", "r²SCAN+U search for the lowest filling of the orbitals, 2 runs (spin-polarised, light settings): 10 s (20 atoms, 8 k-points) and 1.9 min (10 atoms, 16 k-points) on 4 vCPUs.", "r²SCAN+U relaxation (10 atoms, 5×5×5 k-mesh, spin-polarised, 8 steps): 5 s on one H100 GPU.", "r²SCAN+U relaxation (10 atoms, 7×7×7 k-mesh, spin-polarised, 2 steps): 7 s on 16 vCPUs (AMD EPYC).", "r²SCAN+U relaxation, 2 runs (spin-polarised): 23 s (10 atoms, 384 k-points, 2 steps) and 3.0 min (20 atoms, 192 k-points, 5 steps) on 4 vCPUs (Intel Xeon Platinum 8259CL).", "r²SCAN+U single point with band energies, 2 runs (20 atoms, 192 k-points, spin-polarised): 16 s (bands at 4 k-points) and 23 s (bands at 100 k-points) on 16 vCPUs (AMD EPYC).", "Together these used 49 vCPU-minutes and 5 s of an H100."]}}